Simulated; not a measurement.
{"formula": "SrSO4", "space_group": "Pnma", "property": "point defect", "of": {"defect": "O vacancy", "site": ["O", "8d", 0.0781, 0.0249, 0.8104]}, "method": {"name": "HSE06 supercell at one k-point, with the atoms held where r²SCAN left them after a search in PBEsol, and corrected for its size", "program": "VASP 6.6.1, with our DFT code for the band gap and the permittivities, and pydefect 0.10.1 for the correction", "known_error": "Seven anion vacancies' levels were 0.5 eV from measured ones on average."}, "notes": ["The remaining notes are on the crystal's structure and ground state.", "The gap in r²SCAN is typically 20 to 30% too narrow, by our tests."], "caution": "Some of these results are doubtful; see the notes after them.", "structure": {"cell": {"a": 8.361, "b": 5.353, "c": 6.883}, "sites": [["Sr", "4c", 0.1838, 0.25, 0.1572], ["S", "4c", 0.0629, 0.25, 0.6842], ["O", "4c", 0.1952, 0.25, 0.542], ["O", "4c", 0.4057, 0.25, 0.9095], ["O", "8d", 0.0781, 0.0249, 0.8104]], "relaxed_in": "r²SCAN", "starting_structure": "a measured one from the Crystallography Open Database"}, "values": {"host_band_gap_eV": 8.09, "stable_charges": [2, 0], "further_charges_may_be_stable": true, "transition_levels": [{"charges": "+2/0", "above_valence_band_eV": 2.41, "below_conduction_band_eV": 5.68}]}, "ground_state": {"method": "r²SCAN", "program": "our DFT code", "energy_above_hull_meV_per_atom": 0, "magnetic_order": "none"}, "notes_on_the_results": {"notes": ["Charges from +2 to 0 were calculated, in a supercell of 96 atoms whose images lie 10.8 Å apart. There, at one mean-value k-point, away from Γ, VASP relaxed seven defect structures with PBEsol, and then, with r²SCAN, the best at each charge that the defect held. A relaxation stops, often at its first step in the second functional, once it is predicted to gain under 4 meV more in the first or 8 meV in the second, and that gain is counted. One that runs out of steps may have up to 50 meV left. The size correction (after Kumagai and Oba) uses a static permittivity of 8 to 38 by axis. Of three sites it is on the one that is lowest at a charge of +2, by 0.08 and 0.09 eV in PBEsol. Its other charges were started only there, and on another site its levels may differ.", "VASP then ran HSE06 on four of the defect's structures and on the perfect cell, with the atoms held. Those are the states that were stable in r²SCAN or might become so, and the hybrid hasn't tested any other charge. The valence-band top is the perfect cell's highest level, moved by r²SCAN's step from its k-point to the true top, and the gap of 8.1 eV is HSE06's by our DFT code.", "As the Fermi level rises through the gap, the defect's charge goes from +2 to 0. (+2/0) lies 2.41 eV above the valence-band top and 5.68 eV below the conduction-band bottom. It takes more than one electron at once, but there the charge +1 lies 0.04 eV higher, so near that a negative U isn't shown. No negative state was found to be stable in the gap.", "Counting from the valence-band top, the study from r²SCAN's energies, in the same gap, has (+2/+1) at 2.21 eV; (+1/0) at 2.34 eV. That study's energy at a charge of +1 isn't plain r²SCAN's, whose self-interaction tends to spread a carrier. The trapped electron's energy is taken from its orbital, as calculated in the same structure without that carrier. Not all of that study's levels are settled.", "At a charge of +2, its nearest S (at first 1.49 Å away) moves about 0.75 Å outwards. At a charge of 0, its nearest S (at first 1.49 Å away) moves about 0.25 Å inwards.", "At a charge of +1, HSE06 leaves a force of 0.7 eV/Å, net of any in the perfect cell, on an atom of a localised state that misses being stable by 0.04 eV, so that state might gain up to some tenths of an eV by relaxing. With self-interaction taken out, the study in r²SCAN traps an electron 5.88 eV from the conduction-band bottom, at a charge of +1. Methods can differ by half an eV or more on such a carrier, even on one structure.", "No run was made at a negative charge, since the search stops where PBEsol shows no level of the defect's own for more electrons, so such a state isn't ruled out. Not every starting structure settled in the search for a distortion that traps an electron at a charge of +2, so a lower state at a charge of +1 may have been missed.", "HSE06 often makes so wide a gap too narrow, by a few tenths of an eV or, in the widest, by over 2 eV, so levels may lie further from one edge or both than is given, and one just inside the true gap may be missed.", "Another form of this crystal is 2 meV per atom lower, so this one may be unstable to a distortion that this supercell can't hold."]}, "run_times": {"this_property": ["Our DFT code, r²SCAN single point (24 atoms, 36 k-points): 10 s on 4 vCPUs (AMD EPYC).", "Our DFT code, HSE06 single point with band energies (24 atoms, 24 k-points, bands at 3 k-points): 70 s on 16 vCPUs (AMD EPYC).", "Our DFT code, r²SCAN single point with band energies (24 atoms, 90 k-points, bands at 4 k-points): 19 s on 4 vCPUs (AMD EPYC).", "Our DFT code, r²SCAN DFPT Γ-point phonons, permittivity and Born charges with their ground state (24 atoms, 36 k-points, further k-points of its own for the field's response): 47 s on 16 vCPUs (AMD EPYC).", "pydefect, finite-size charge corrections, 17 runs: 2 to 8 s each on 4 vCPUs (AMD EPYC), summing to 57 s.", "Its runs, timed or not, include those on the perfect crystal, and the semilocal search for the defect's structures."]}}